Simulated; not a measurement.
{"formula": "Ag4SbTe", "space_group": "P4/mmm", "property": "relaxed structure and formation energy", "method": {"name": "r²SCAN", "program": "dft", "known_error": "On compounds other than oxides and halides in our tests, it missed measured formation enthalpies by 0.06 eV per atom and volumes by 1.6% on average. Its competing phases and elements may have used any of our builds. Put on one zero, their energies agreed within 0.13 meV per atom in nine of ten, but about one magnetic run in fifty ended in another state."}, "notes": ["The values with spin–orbit coupling rest on a further run, with no atom moved. All the others leave it out.", "The hull is built from a list of measured and predicted phases of these elements, in the same method. Most of those were relaxed by a learned potential and then loosely by DFT, which in a few left the potential's cell as it was.", "In our tests the cohesive energies of 22 transition metals missed by 0.4 eV per atom on average, and a compound carries its elements' errors in proportion.", "The states at the Fermi level are averaged over about 0.1 eV.", "The formation energy is relative to fcc Ag, rhombohedral Sb and trigonal Te.", "Our list of phases has no other structure of this formula, so none was compared."], "values": {"formation_energy_eV_per_atom": 0.032, "energy_above_hull_meV_per_atom": 83, "cohesive_energy_eV_per_atom": 2.68, "band_gap_eV": 0.0, "states_at_fermi_level_per_eV_per_atom": 0.2, "unenhanced_sommerfeld_coefficient_mJ_per_K2_per_mol_of_atoms": 0.47, "density_g_per_cm3": 7.91, "volume_Å3_per_atom": 23.82, "magnetic_order": "none", "formation_energy_with_spin_orbit_eV_per_atom": 0.036, "band_gap_with_spin_orbit_eV": 0.0, "states_at_fermi_level_with_spin_orbit_per_eV_per_atom": 0.2, "dimensions_of_bonding": 3, "is_polar": false, "nearest_neighbours_Å": {"Ag–Sb": 2.84, "Ag–Te": 2.93}, "neighbours": {"Ag": "2 Sb at 2.84 Å, 2 Te at 2.93 Å and 5 Ag (4 at 3.07 and 1 at 3.65 Å)", "Sb": "8 Ag at 2.84 Å [cube]", "Te": "8 Ag at 2.93 Å [distorted TeAg₈ cube]"}, "lowest_mixture_of_other_formulas": [{"formula": "Ag2Te", "space_group": "P2_1/c", "share_of_atoms": 0.5, "formation_energy_eV_per_atom": -0.103, "structure_is_from": "our own calculations"}, {"formula": "Ag", "share_of_atoms": 0.333}, {"formula": "Sb", "share_of_atoms": 0.167}], "energy_above_that_mixture_meV_per_atom": 83}, "structure": {"cell": {"a": 4.345, "c": 7.572}, "sites": [["Ag", "4i", 0, 0.5, 0.241], ["Sb", "1a", 0, 0, 0], ["Te", "1d", 0.5, 0.5, 0.5]], "relaxed_in": "r²SCAN", "before_relaxation": {"source": "a calculated one from the Alexandria database", "space_group": "P4/mmm", "cell": {"a": 4.588, "c": 7.013}, "sites": [["Ag", "4i", 0, 0.5, 0.2378], ["Sb", "1a", 0, 0, 0], ["Te", "1d", 0.5, 0.5, 0.5]]}}, "notes_on_the_results": {"notes": ["DFT reaches this structure both by itself and after a learned potential has taken the relaxation's first steps. No distortion of lower symmetry was looked for, except any that an order of spins or orbitals brings, so the crystal may be unstable against one.", "No lower state came from starting with parallel spins. The first, coarse run had moments, which died in the relaxation."]}, "run_times": {"relaxation_and_ground_state": ["The learned potential PET-MAD, first guess at the structure, which DFT may not use (6 atoms): 11 s on 4 vCPUs (Intel Xeon).", "r²SCAN single point, 6 runs (6 atoms): from 9 s (216 k-points, light settings) to 24 s (216 k-points, spin-polarised, light settings) on 4 vCPUs (Intel Xeon), summing to 1.7 min.", "r²SCAN relaxation, 3 runs (6 atoms, 5 steps): from 5 s (640 k-points) to 16 s (294 k-points, spin-polarised) on 16 vCPUs, summing to 28 s.", "r²SCAN relaxation, 2 runs (6 atoms, 100 k-points): 13 s (2 steps) and 17 s (5 steps) on 4 vCPUs (Intel Xeon).", "r²SCAN single point with band energies (6 atoms, 300 k-points, bands at 160 k-points): 20 s on 4 vCPUs (Intel Xeon).", "r²SCAN single point with density of states (6 atoms, 128 k-points, 1,024-point k-mesh for the density of states): 19 s on 4 vCPUs (Intel Xeon).", "r²SCAN+SOC single point with density of states (6 atoms, 128 k-points, 1,024-point k-mesh for the density of states): 27 s on 16 vCPUs (Intel Xeon).", "Together these used 27 vCPU-minutes."]}}